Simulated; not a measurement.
{"formula": "Ni6GaSn", "space_group": "P4/mmm", "property": "electric field gradients and quadrupole couplings", "method": {"name": "r²SCAN", "program": "our DFT code", "known_error": "In our tests on 74 crystals, none a known magnet or with a U, 83 quadrupole couplings lay typically 10% from the measured ones, but small ones can be far off, and in four salts with nearly degenerate d orbitals Fe's Mössbauer splittings were mostly 1.6 to 3 times too large."}, "notes": ["The gradients are for atoms at rest. Vzz is the tensor's principal value of largest size. A coupling is the size of eQVzz/h, for the isotope's tabulated quadrupole moment Q (Stone, IAEA, INDC(NDS)-0833, 2021). A site's number counts its element's sites in the structure's order.", "Spin–orbit coupling is left out, which can move the gradients at and beside Sn. In our tests it moved some heavy elements' by next to nothing, and Bi's in Bi₂Se₃ by over half.", "The gradients are those of the magnetic state, whose order, uneven filling of the orbitals or slight distortion can give a site a gradient or an asymmetry that the structure's symmetry forbids. Where it makes a site's atoms differ, the largest is given. An NQR line leaves out the hyperfine field of that order, which would split it.", "The remaining notes are on the crystal's structure and ground state.", "r²SCAN can give a metal moments that are too large, or that the real one lacks, and can choose the wrong order."], "caution": "Some of these results are doubtful; see the notes after them.", "structure": {"cell": {"a": 3.631, "c": 7.177}, "sites": [["Ni", "1a", 0, 0, 0], ["Ni", "1b", 0, 0, 0.5], ["Ni", "4i", 0, 0.5, 0.2369], ["Ga", "1c", 0.5, 0.5, 0], ["Sn", "1d", 0.5, 0.5, 0.5]], "relaxed_in": "r²SCAN", "starting_structure": "a calculated one, made by putting other elements into a structure from the Materials Project or the Crystallography Open Database and relaxing it with the learned potential PET-OMat"}, "values": {"sites": {"Ni1": {"Vzz_1e21_V_per_m2": -0.6, "asymmetry": 0.0, "isotope": "61Ni", "quadrupole_coupling_size_MHz": 2.35, "highest_NQR_line_MHz": 1.17}, "Ni2": {"Vzz_1e21_V_per_m2": -4.08, "asymmetry": 0.0, "isotope": "61Ni", "quadrupole_coupling_size_MHz": 16.0, "highest_NQR_line_MHz": 7.98}, "Ni3": {"Vzz_1e21_V_per_m2": -2.57, "asymmetry": 0.15, "isotope": "61Ni", "quadrupole_coupling_size_MHz": 10.1, "highest_NQR_line_MHz": 5.06}, "Ga": {"Vzz_1e21_V_per_m2": -0.26, "asymmetry": 0.0, "Vzz_axis": "along c", "isotope": "69Ga", "quadrupole_coupling_size_MHz": 1.07, "highest_NQR_line_MHz": 0.537}, "Sn": {"Vzz_1e21_V_per_m2": 2.51, "asymmetry": 0.0}}}, "ground_state": {"method": "r²SCAN", "program": "our DFT code", "energy_above_hull_meV_per_atom": 9, "magnetic_order": "antiferromagnetic", "kind_of_order_is_decided_in_this_method": false}, "notes_on_the_results": {"notes": ["By Löwdin's projections, Ga's p orbital along the axis of Vzz holds 0.87 electrons, and the two across it 0.88 each on average. These counts move charge from anions to cations, so they compare only between sites with like neighbours, and to about 0.03 electron. In our tests an imbalance of under 0.2 electron followed the gradient poorly.", "The gradient at Ni1, Ni2 and Ni3 is less sure than the known error says. In our repeats of gradients over 0.3 × 10²¹ V/m² that passed our other checks, our DFT code's and VASP's sizes differed by over a quarter at 17 of 48 sites of Ni and 12 of 44 of Ir, against 4% of all others.", "At Ni1, Ni2, Ni3 and Sn, a coarser mesh of k-points may change the gradient by up to a quarter, or by 0.04 × 10²¹ V/m² where it is small.", "The remaining notes are on the crystal's structure and ground state.", "The magnetic order is undecided, since the lowest states are too close to rank with confidence."]}, "run_times": {"this_property": ["Our DFT code, r²SCAN single point with electric field gradients, 2 runs (16 atoms, spin-polarised): 24 s (484 k-points) and 57 s (972 k-points) on 16 vCPUs (AMD EPYC).", "Our DFT code, r²SCAN single point (16 atoms, 484 k-points, spin-polarised): 33 s on 16 vCPUs (AMD EPYC).", "Together these used 30 vCPU-minutes."]}}